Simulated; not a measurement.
{"formula": "CaCu4Al", "space_group": "Cmmm", "property": "electric field gradients and quadrupole couplings", "method": {"name": "r²SCAN", "program": "dft", "known_error": "In our tests on 74 crystals, 83 quadrupole couplings of various elements lay typically 10% from the measured ones, and within 25% four times in five, though small ones can be far off."}, "notes": ["The gradients are for atoms at rest. Vzz is the tensor's principal value of largest size. A coupling is the size of eQVzz/h, for the isotope's tabulated quadrupole moment Q (Stone, IAEA, INDC(NDS)-0833, 2021). A site's number counts its element's sites in the structure's order."], "caution": "Some of these results are doubtful; see the notes after them.", "values": {"sites": {"Ca": {"Vzz_1e21_V_per_m2": 2.31, "asymmetry": 0.23, "isotope": "43Ca", "quadrupole_coupling_size_MHz": 2.28, "highest_NQR_line_MHz": 0.485}, "Cu1": {"Vzz_1e21_V_per_m2": 3.91, "asymmetry": 0.0, "Vzz_axis": "at 86° to its shortest bond (to Cu)", "isotope": "63Cu", "quadrupole_coupling_size_MHz": 20.8, "highest_NQR_line_MHz": 10.4}, "Cu2": {"Vzz_1e21_V_per_m2": -2.46, "asymmetry": 0.15, "Vzz_axis": "along c", "isotope": "63Cu", "quadrupole_coupling_size_MHz": 13.1, "highest_NQR_line_MHz": 6.56}, "Al": {"Vzz_1e21_V_per_m2": 1.71, "asymmetry": 0.16, "isotope": "27Al", "quadrupole_coupling_size_MHz": 6.06, "highest_NQR_line_MHz": 1.81}}}, "structure": {"cell": {"a": 5.171, "b": 8.774, "c": 4.065}, "sites": [["Ca", "2a", 0, 0, 0], ["Cu", "4f", 0.25, 0.25, 0.5], ["Cu", "4i", 0, 0.3346, 0], ["Al", "2c", 0.5, 0, 0.5]], "relaxed_in": "r²SCAN", "starting_structure": "a guess, made by putting other elements into another crystal's structure, and relaxing or resizing it with learned potentials"}, "ground_state": {"method": "r²SCAN", "program": "dft", "energy_above_hull_meV_per_atom": 0, "magnetic_order": "none"}, "notes_on_the_results": {"notes": ["By Löwdin's projections, Cu1's d orbitals hold 9.76 electrons, and dxy + dx²−y² − (dxz + dyz)/2 − dz² is −0.02, with z along the axis of Vzz; Cu2's d orbitals hold 9.75 electrons, and dxy + dx²−y² − (dxz + dyz)/2 − dz² is +0.04, with z along the axis of Vzz. These counts move charge from anions to cations, so they compare only between sites with like neighbours, and to about 0.03 electron. A positive imbalance makes Vzz more positive, but uneven p orbitals, which aren't counted, often outweigh it.", "At Ca and Al, a coarser mesh of k-points may change the gradient by up to a quarter, or by 0.04 × 10²¹ V/m² where it is small."]}, "run_times": {"this_property": ["r²SCAN single point with electric field gradients (6 atoms, 4,352 k-points): 20 s on 16 vCPUs (AMD EPYC).", "r²SCAN single point with electric field gradients (6 atoms, 1,920 k-points): 35 s on 4 vCPUs (AMD EPYC).", "r²SCAN single point (6 atoms, 1,000 k-points): 25 s on 4 vCPUs (AMD EPYC).", "Together these used 9.3 vCPU-minutes."]}}